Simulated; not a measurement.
{"formula": "CuRhO2", "space_group": "R-3m", "property": "Seebeck coefficient against doping and temperature", "of": {"carriers": "holes"}, "method": {"name": "Boltzmann equation at a constant relaxation time, on HSE06's bands with spin–orbit coupling, as our own script fitted them to its levels and r²SCAN's", "program": "The DFT code and BoltzTraP2 26.3.1"}, "notes": ["BoltzTraP2 interpolated the bands from 452 k-points that symmetry leaves distinct, and misses further points near the edges by about 1 meV.", "Each mass is that of one parabolic band with as many holes and the same conductivity or Seebeck coefficient.", "The values without an axis are for grains of all orientations side by side.", "While one sign of carrier conducts, the coefficient depends on how the relaxation time changes with energy, and not on its length. The second set of values has scattering in proportion to the density of states, which in doped crystals missed measurements by more, nearly always falling short, and sometimes had the wrong sign.", "Doping only moves the Fermi level in the static crystal's bands, which is crude at 10²¹ per cm³. Phonon drag and polarons are left out, and whether the crystal can be so doped or so heated isn't calculated.", "The remaining notes are on the crystal's structure and ground state.", "r²SCAN puts Cu's and Ag's filled d levels too high, so such a compound's gap is typically 0.8 to 1.5 eV too narrow, and can close."], "caution": "Some of these results are doubtful; see the notes after them.", "values": {"net_doping_per_cm3": [1e+18, 1e+19, 1e+20, 1e+21], "seebeck_coefficient_microvolt_per_K": {"300 K": [745, 547, 349, 156], "600 K": [810, 612, 414, 217], "900 K": [848, 650, 452, 254]}, "seebeck_coefficient_with_scattering_by_density_of_states_microvolt_per_K": {"300 K": [733, 534, 337, 147], "600 K": [798, 600, 401, 205], "900 K": [844, 646, 448, 252]}, "seebeck_coefficient_by_axis_microvolt_per_K": {"a": {"300 K": [745, 547, 349, 156], "600 K": [812, 613, 415, 218], "900 K": [850, 652, 454, 256]}, "c": {"300 K": [744, 545, 347, 153], "600 K": [801, 603, 404, 206], "900 K": [825, 627, 429, 228]}}, "conductivity_over_relaxation_time_1e18_per_ohm_m_s": {"300 K": [0.012, 0.12, 1.2, 12], "600 K": [0.012, 0.12, 1.2, 12], "900 K": [0.011, 0.11, 1.1, 11]}, "conductivity_over_relaxation_time_by_axis_1e18_per_ohm_m_s": {"a": {"300 K": [0.016, 0.16, 1.6, 16], "600 K": [0.016, 0.16, 1.6, 16], "900 K": [0.015, 0.15, 1.5, 15]}, "c": {"300 K": [0.0034, 0.034, 0.34, 3.3], "600 K": [0.0032, 0.032, 0.32, 3.2], "900 K": [0.0029, 0.03, 0.29, 2.9]}}, "fermi_level_below_the_valence_band_top_eV": {"300 K": [-0.17, -0.11, -0.05, 0.03], "600 K": [-0.38, -0.26, -0.14, 0.0], "900 K": [-0.6, -0.42, -0.24, -0.05]}, "conductivity_mass_in_electron_masses": {"300 K": [2.4, 2.4, 2.4, 2.4], "600 K": [2.4, 2.4, 2.4, 2.4], "900 K": [2.5, 2.5, 2.5, 2.5]}, "seebeck_mass_in_electron_masses": {"300 K": [7.0, 7.0, 7.0, 6.5], "600 K": [5.8, 5.8, 5.8, 5.6], "900 K": [5.2, 5.2, 5.2, 5.0]}, "highest_power_factor_over_relaxation_time_1e10_W_per_m_K2_s": {"300 K": 28, "600 K": 54, "900 K": 73}, "doping_at_that_power_factor_per_cm3": {"300 K": 1e+21, "600 K": 1e+21, "900 K": 1e+21}, "seebeck_coefficient_at_that_power_factor_microvolt_per_K": {"300 K": 159, "600 K": 217, "900 K": 254}, "gap_of_these_bands_eV": 2.26}, "structure": {"cell": {"a": 3.085, "c": 17.024}, "sites": [["Cu", "3a", 0, 0, 0], ["Rh", "3b", 0, 0, 0.5], ["O", "6c", 0, 0, 0.1072]], "relaxed_in": "r²SCAN", "starting_structure": "a measured one from the Crystallography Open Database"}, "ground_state": {"method": "r²SCAN", "program": "dft", "energy_above_hull_meV_per_atom": 0, "magnetic_order": "none"}, "notes_on_the_results": {"notes": ["The bands are r²SCAN's, corrected by a fit to HSE06's own levels at 71 k-points. Near the edges the fit misses a point that is left out of it by about 7 meV, on average.", "The bands have a gap of 2.26 eV, against a gap of 1.01 eV in r²SCAN with spin–orbit coupling.", "Within 0.3 eV of their top, the valence bands have maxima at a point near k = (0.28, 0.36, 1) (2 valleys). Here k is in the reciprocal axes of the conventional cell. Valleys with a barrier of under 15 meV between them count as one.", "The highest power factor is sought among the dopings of 10¹⁷ to 10²¹ per cm³ that give the coefficient the carriers' own sign, and leave the Fermi level within 0.5 eV of the gap. At 600 and 900 K it is still rising at one of those limits."], "on_the_method": {"known_error": "In our only tests with gaps over 1 eV in r²SCAN, on three oxides and TiCoSb, whose gaps reach 2.2 eV, it fell short of all 14 measured coefficients, typically by a third."}}, "run_times": {"this_property": ["r²SCAN+SOC single point with band energies, 5 runs (4 atoms, 256 k-points): from 6 s (bands at 10 k-points) to 19 s (bands at 98 k-points) on 4 vCPUs (AMD EPYC), summing to 60 s.", "r²SCAN+SOC single point with band energies (4 atoms, 256 k-points, bands at 235 k-points): 9 s on 16 vCPUs (AMD EPYC).", "Gaussian-process model of a hybrid's correction to the bands, 3 runs: 1 to 2 s each on 4 vCPUs (AMD EPYC), summing to 5 s.", "HSE06+SOC single point with band energies, 2 runs (4 atoms, 196 k-points, light settings): 34 s (bands at 24 k-points) and 40 s (bands at 19 k-points) on 16 vCPUs (AMD EPYC).", "BoltzTraP2, band interpolation and Boltzmann transport (4 atoms, 3 bands, 452 irreducible k-points): 12 s on 4 vCPUs (AMD EPYC).", "BoltzTraP2, band interpolation and search for valleys (4 atoms, 3 bands, 452 irreducible k-points): 9 s on 4 vCPUs (AMD EPYC).", "Together these used 28 vCPU-minutes."]}}